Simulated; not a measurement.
{"formula": "Ba3Sr3Sb2N2", "space_group": "P6_3/mmc", "property": "point defect", "of": {"defect": "interstitial H"}, "method": {"name": "HSE06 supercell at one k-point, with the atoms held where r²SCAN+rVV10 left them after a search in PBEsol, and corrected for its size", "program": "VASP 6.6.1, with our DFT code for the band gap and the permittivities, and pydefect 0.10.1 for the correction", "known_error": "Hydrogen's levels were 0.09 eV from measured ones on average in eight semiconductors."}, "notes": ["Charges from +1 to −1 were calculated, in a supercell of 60 atoms whose images lie 12.6 Å apart. There, at one mean-value k-point, away from Γ, VASP relaxed eleven defect structures with PBEsol, and then, with r²SCAN+rVV10, the best at each charge that the defect held. A relaxation stops, often at its first step in the second functional, once it is predicted to gain under 4 meV more in the first or 8 meV in the second, and that gain is counted. One that runs out of steps may have up to 50 meV left. The size correction (after Kumagai and Oba) uses a static permittivity of 28 to 36 by axis.", "Only its likeliest places were calculated, so a lower one may have been missed. Only the nearest neighbours are listed, so longer bonds may be left out.", "The remaining notes are on the crystal's structure and ground state.", "Without spin–orbit coupling, a narrow gap in r²SCAN+rVV10 of a compound of Sb, Te, Hg or Tl can be too wide as well as too narrow."], "caution": "Some of these results are doubtful; see the notes after them.", "structure": {"cell": {"a": 7.428, "c": 12.553}, "sites": [["Ba", "6h", 0.8277, 0.6554, 0.25], ["Sr", "6g", 0.5, 0, 0], ["Sb", "2a", 0, 0, 0], ["Sb", "2c", "1/3", "2/3", 0.25], ["N", "4f", "1/3", "2/3", 0.6147]], "relaxed_in": "r²SCAN+rVV10", "starting_structure": "a calculated one from the Materials Project"}, "values": {"host_band_gap_eV": 1.34, "stable_charges": [1, -1], "transition_levels": [{"charges": "+1/-1", "above_valence_band_eV": 1.24, "below_conduction_band_eV": 0.11}]}, "ground_state": {"method": "r²SCAN+rVV10", "program": "our DFT code", "energy_above_hull_meV_per_atom": 12, "magnetic_order": "none"}, "notes_on_the_results": {"notes": ["VASP then ran HSE06 on three of the defect's structures and on the perfect cell, with the atoms held. Those are the states that were stable in r²SCAN or might become so, and the hybrid hasn't tested any other charge. The valence-band top is the perfect cell's highest level, moved by r²SCAN's step from its k-point to the true top, and the gap of 1.3 eV is HSE06's by our DFT code. These values leave out spin–orbit coupling, which narrows the ground state's gap by 0.06 eV.", "As the Fermi level rises through the gap, the defect's charge goes from +1 to −1. (+1/−1) lies 1.24 eV above the valence-band top and 0.11 eV below the conduction-band bottom. It takes more than one electron at once (negative U), and there the charge 0 lies 0.10 eV higher by a hydrogen-like estimate.", "Counting from the valence-band top, the study from r²SCAN+rVV10's energies, in the same gap, has (+1/−1) at 1.14 eV.", "At a charge of +1, it has 1 N at 1.03 Å. At a charge of −1, it has 2 Sr at 2.43 Å and 2 Ba at 2.70 Å.", "The level (+1/−1) lies so near the conduction-band bottom that the charge −1 may not be stable."]}, "run_times": {"this_property": ["Our DFT code, r²SCAN single point, 2 runs (20 atoms): 14 s (18 k-points) and 14 s (75 k-points) on 4 vCPUs (Intel Xeon 6975P-C).", "Our DFT code, r²SCAN single point with band energies, 2 runs (20 atoms, 75 k-points): 14 s (bands at 3 k-points) and 87 s (bands at 48 k-points) on 4 vCPUs (Intel Xeon).", "Our DFT code, HSE06 single point with band energies (20 atoms, 48 k-points, bands at 2 k-points): 4.2 min on 32 vCPUs (Intel Xeon).", "Our DFT code, r²SCAN single point with band energies (20 atoms, 48 k-points, bands at 4 k-points): 29 s on 4 vCPUs (Intel Xeon).", "Our DFT code, r²SCAN DFPT Γ-point phonons, permittivity and Born charges with their ground state (20 atoms, 75 k-points, further k-points of its own for the field's response): 6.2 min on 16 vCPUs (Intel Xeon).", "pydefect, finite-size charge corrections, 13 runs: 2 to 3 s each on 4 vCPUs, summing to 29 s.", "Its runs, timed or not, include those on the perfect crystal, and the semilocal search for the defect's structures."]}}